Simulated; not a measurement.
{"formula": "Na2HfWO6", "space_group": "R-3", "property": "orbital make-up of the electronic states", "method": {"name": "r²SCAN, with Löwdin's projections of the states", "program": "our DFT code", "known_error": "In our tests on 61 crystals, our DFT code and VASP agreed within 0.05 eV on a centre and 1 point on a share nine times in ten, but another choice of orbitals often changes a share by 10 to 60% of itself, and typically moves a centre by 0.1 eV, or by 0.3 for an early metal's d and 0.7 for a metal's p."}, "notes": ["Our DFT code projects the states on free atoms' orbitals, made orthogonal by Löwdin's method, and our own script averages over energy, so counts and shares are approximate.", "A shell's centre is the mean energy of the middle 80% of its filled states, over all its element's atoms, and its marks are the means around their 10% and 90% points. Its count includes its share of the bonds, so a formally empty shell has one too.", "What a shell has below the lowest energy that is counted, as in the 2s bands of N, O and F, is left out, so its count can be short.", "Energies are from the valence-band top, and states are counted down to −12 eV. A shell may have gaps between its marks, so its centre is a mean and needn't be a level. Weight in a distant band can pull a mark far out, and the centre too.", "The shares of the highest filled and the lowest empty state are means over any states that are degenerate with them. Those within 0.3 eV can differ, since a flatter band nearby can outweigh that state.", "The rest of the states lies in shells that aren't named, such as most elements' outer s, or in no orbital, as between the atoms. Most metals' empty p shells aren't projected on, so their neighbours' counts and shares take in part of that weight.", "These states are calculated without spin–orbit coupling, which would split Hf 5d and W 5d.", "The remaining notes are on the crystal's structure and ground state.", "The gap in r²SCAN is typically 20 to 30% too narrow, by our tests.", "With spin–orbit coupling a gap in r²SCAN is usually too narrow, so it needn't be nearer the real one than the gap without."], "structure": {"cell": {"a": 5.514, "c": 13.636}, "sites": [["Na", "6c", 0, 0, 0.2514], ["Hf", "3a", 0, 0, 0], ["W", "3b", 0, 0, 0.5], ["O", "18f", 0.0144, 0.4386, 0.2472]], "relaxed_in": "r²SCAN", "starting_structure": "a calculated one, made by putting other elements into a structure from the Materials Project or the Crystallography Open Database and relaxing it with the learned potential PET-OMat"}, "values": {"filled_shells": {"Hf 5d": {"electrons_per_atom": 1.7, "centre_eV": -3.07, "lower_mark_eV": -5.1, "upper_mark_eV": -1.2}, "W 5d": {"electrons_per_atom": 3.0, "centre_eV": -4.2, "lower_mark_eV": -5.2, "upper_mark_eV": -2.8}, "O 2p": {"electrons_per_atom": 5.0, "centre_eV": -2.12, "lower_mark_eV": -4.7, "upper_mark_eV": -0.4}}, "shares_within_0.3_eV_of_the_valence_band_top_percent": {"O 2p": 98, "the rest": 1}, "shares_within_0.3_eV_of_the_conduction_band_bottom_percent": {"W 5d": 60, "Hf 5d": 26, "O 2p": 12, "the rest": 2}, "shares_of_the_highest_filled_state_percent": {"O 2p": 99, "the rest": 1}, "shares_of_the_lowest_empty_state_percent": {"W 5d": 62, "Hf 5d": 29, "O 2p": 7, "the rest": 2}}, "ground_state": {"method": "r²SCAN", "program": "our DFT code", "energy_above_hull_meV_per_atom": 34, "magnetic_order": "none"}, "run_times": {"this_property": ["Our DFT code, r²SCAN single point with density of states (10 atoms, 6×6×6 k-mesh, 12×12×12 k-mesh for the density of states): 20 s on 16 vCPUs (Intel Xeon)."]}}